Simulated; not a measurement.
{"subject": "Diffusion of one Mo adatom on two layers of pseudomorphic Zn on Cu(100)", "series": ["Adatoms on two layers of pseudomorphic Zn on Cu(100), in which the adatom changes", "Mo adatoms on Cu(100), with a pseudomorphic cap beneath them, in which the cap changes"], "substrate": "The cell has Cu₆₄Zn₃₂ and one adatom, in 10.07 × 10.07 Å at 90°, and is 24.4 Å high. It was cut from the fcc crystal (a = 3.561 Å in r²SCAN+rVV10), with close-packed rows along x, and its lowest 32 atoms are held. The added element's arrangement is a chosen model, begun on the sites that continue the metal's own stacking, and wasn't compared with others, such as mixed, clustered or misfitted ones. The clean slab was relaxed in each semilocal method, also from one random shake, after which it distorted by up to 0.46 Å in r²SCAN+rVV10 (which lowers the cell by 0.77 eV). Each method keeps its own lowest structure, and the others' began from r²SCAN+rVV10's. The lowest site's slab was also relaxed without its adatom. It ended under that clean slab, by 0.09 eV in r²SCAN+rVV10 (with atoms moved by up to 1.0 Å), 0.05 eV in PBEsol (with atoms moved by up to 1.0 Å) and 0.15 eV in RPBE (with atoms moved by up to 1.0 Å). So there adsorption energies count from that reconstructed layer, which this cell's size may select, and whose arrangement the site may or may not share. The clean surface's other values, the changes from it and the names of places are of the first structure. No other reconstruction was tried, whatever the real face does.", "method": {"r²SCAN+rVV10": "Plane-wave PAW in the DFT code, with a cutoff of 450 eV (the middle of a smooth one), 3 × 3 k-points centred on Γ, Gaussian smearing of 0.15 eV extrapolated to zero, and a dipole correction. Spin is collinear, with a free moment. Each site and saddle is converged to 0.03 eV/Å on DFT's own forces, and each saddle's DFT curvature along its path is negative or nearly zero, unless a doubt says otherwise. Forces had an SCF tolerance of 1e-6 eV an atom, which is looser than the default. Each energy had the default, and the program's search for lower electronic states.", "PBEsol": "Converged in the same way at its own lattice constant (+0.1%), with a cutoff of 420 eV. r²SCAN+rVV10's points didn't give its barriers, so it had a search of its own, from those paths.", "RPBE": "Converged in the same way at its own lattice constant (+3.2%), with a cutoff of 420 eV. r²SCAN+rVV10's points didn't give its barriers, so it had a search of its own, from those paths.", "search": "The learned potential PET-MAD-S v1.6.0 and then PET-OMat-S v1.0.0, corrected to this case's 191 r²SCAN+rVV10 points, proposed the structures. From 9 unlike places it found 6 sites and traced 56 paths between sites, and 2 exchanges with one surface atom, of which DFT followed the lowest if it came within about 0.6 eV of the hops. Every energy here is DFT's, but which sites a saddle joins, and the stability of each point in other directions, rest on that corrected potential.", "left_out": "The energies have no zero-point or thermal part, and no spin–orbit coupling. The cell is neutral, and the surface has no defects but those named."}, "known_errors": ["No measurement on a strained, capped, alloyed or partly covered metal was compared. Against 87 measured barriers on flat faces, mostly of metals, r²SCAN+rVV10's median error is 26% (0.08 eV), more often too high than too low, which misses our mark of 20%. Between cases that share an adatom or a substrate and differ by over 0.1 eV, it has the right order in 169 of 186 pairs, with a mean error of 47% of the mean difference. The measurements have errors too, and those of different laboratories sometimes differ severalfold. On the 67 that all three have, the median errors are 25% in r²SCAN+rVV10, 26% in PBEsol and 19% in RPBE.", "Against 26 measured adsorption energies of metal atoms, nearly all on metals, r²SCAN+rVV10's median error is 26% (0.53 eV; always guessing the measured median gives 15%), and it binds too strongly in 21. That misses our mark of 10%.", "A harder search from other starts, begun on another potential, was made for 24 random cases of this sort. It changed none of 31 barriers by over 0.03 eV, and 2 more had a value in only one of the searches. Rearranged structures are only met by chance, and it met one over 0.1 eV below the usual search's lowest in 1 of those cases. In one its lowest site was 1.6 eV (20%) higher.", "In 15 random cases on flat metals, two more layers with a finer k-mesh and more vacuum changed barriers by a mean of 0.01 eV (2% of their mean size) and at most 0.03 eV, and adsorption energies by a mean of 0.04 eV (1% or less of their mean size) and at most 0.14 eV. In 1 case the larger cell gave no barrier. In one more the two cells' lowest sites were unlike structures, 2.8 eV apart.", "In 11 random cases on flat metals, a wider cell changed barriers by a mean of 0.01 eV (3% of their mean size) and at most 0.07 eV, and adsorption energies by a mean of 0.04 eV (1% of their mean size) and at most 0.11 eV. In one more the two cells' lowest sites were unlike structures, 1.1 eV apart."], "meanings": "An adsorption energy is from the clean slab and the free atom, and is negative where the atom binds. A barrier for hopping is the highest saddle on the lowest route that was found from the adatom's lowest site to a copy of it, less that site's energy. A structure counts as rearranged, and not as a site, if an atom of the slab has left its place, or if the adatom lies over 2 Å below where it would touch the slab from above (by covalent radii). In an exchange the adatom takes a surface atom's place, and that atom becomes the adatom. Its barrier also counts from the lowest site.", "doubts": ["Some of these results are doubtful; see the notes after them."], "energies_eV": {"barrier for hopping, in the easiest direction": {"r²SCAN+rVV10": 0.195}, "barrier for exchange with a surface atom": {"r²SCAN+rVV10": 0.099, "PBEsol": 0.015, "RPBE": 0.009}, "adsorption energy": {"r²SCAN+rVV10": -2.773, "PBEsol": -3.514, "RPBE": -2.483}, "energy after an exchange, from the adatom's lowest site": {"r²SCAN+rVV10": -1.978}, "adsorption energy in the rearranged structure": {"r²SCAN+rVV10": -4.751}}, "not_found": ["The barrier for hopping in the easiest direction isn't given in PBEsol, as PBEsol's lowest route is at its top mostly a shift of the whole reconstructed layer, and not a move of the adatom. That route's top lies 0.54 eV above the site.", "The barrier for hopping in the easiest direction isn't given in RPBE, as RPBE's lowest route is at its top mostly a shift of the whole reconstructed layer, and not a move of the adatom. That route's top lies 0.34 eV above the site.", "The barrier for hopping in any other direction isn't given in r²SCAN+rVV10, as r²SCAN+rVV10's lowest route is at its top mostly a shift of the whole reconstructed layer, and not a move of the adatom. That route's top lies 0.36 eV above the site.", "The barrier for hopping in any other direction isn't given in PBEsol, as PBEsol's lowest route is at its top mostly a shift of the whole reconstructed layer, and not a move of the adatom. That route's top lies 0.54 eV above the site.", "The barrier for hopping in any other direction isn't given in RPBE, as RPBE's lowest route is at its top mostly a shift of the whole reconstructed layer, and not a move of the adatom. That route's top lies 0.34 eV above the site."], "agreement_between_methods": ["The adsorption energy spans 1.031 eV among these 3 methods, or 35% of their mean size.", "They agree on the sign of each energy that more than one of them gives."], "routes_in_r²SCAN+rVV10": {"barrier for hopping, in the easiest direction": "On the corrected potential the route has 3 moves, of 0.1, 2.5 and 2.5 Å, and advances by (0.0, 5.0) Å. A move of under 0.3 Å is the surface's own rearrangement, such as a dimer's flip.", "barrier for exchange with a surface atom": "On the corrected potential the Zn atom that is pushed out ends 1.9 Å from where the adatom was."}, "sites_and_saddles_in_r²SCAN+rVV10": {"lowest site": {"nearest_neighbours_A": "1 Zn at 2.53, 2 Zn at 2.63, 1 Zn at 2.84, 1 Zn at 2.85", "height_over_the_clean_slab's_outermost_atom_A": 1.59, "most_displaced_atom_of_the_slab": "Zn, by 1.17 Å, with its neighbours 1 Zn at 2.58, 1 Zn at 2.71, 2 Zn at 2.72, 1 Zn at 2.75, 1 Zn at 2.84, 1 Mo at 2.85 Å", "adatom's_Bader_charge_e": 0.29, "adatom's_Hirshfeld_moment_muB": 3.41, "cell's_moment_muB": 3.31, "change_in_the_work_function_eV": -0.41, "atoms_around_the_adatom_A": "Mo 0.00 0.00 0.00; Zn -2.18 0.00 -1.28; Zn 1.40 -1.31 -1.80; Zn 1.40 1.32 -1.79; Zn -1.05 2.32 -1.26; Zn -1.05 -2.32 -1.27; Zn -0.32 0.01 -3.55; Zn 3.58 0.00 -1.33"}, "saddle of the hop in the easiest direction": {"energy_over_the_lowest_site_eV": 0.195, "nearest_neighbours_A": "1 Zn at 2.50, 1 Zn at 2.52, 1 Zn at 2.86, 1 Zn at 2.90", "height_over_the_clean_slab's_outermost_atom_A": 1.41, "most_displaced_atom_of_the_slab": "Zn, by 1.08 Å, with its neighbours 1 Zn at 2.45, 1 Zn at 2.46, 1 Zn at 2.51, 1 Zn at 2.60, 1 Zn at 2.65, 1 Zn at 2.66, 1 Zn at 2.91 Å", "adatom's_Bader_charge_e": 0.35, "adatom's_Hirshfeld_moment_muB": 3.6, "cell's_moment_muB": 3.75, "change_in_the_work_function_eV": -0.33, "adatom's_rough_share_of_the_motion_along_the_path": 0.66, "atoms_around_the_adatom_A": "Mo 0.00 0.00 0.00; Zn -1.64 0.23 -1.87; Zn 2.05 0.34 -1.42; Zn 1.35 -2.14 -1.33; Zn -1.26 -2.25 -1.33; Zn 1.24 2.71 -1.31; Zn -1.33 2.67 -1.38; Zn 0.15 -1.01 -3.52; Zn 0.14 1.49 -3.52; Zn -3.60 -1.14 -1.13; Zn -3.65 1.52 -1.13"}, "saddle of the hop in another direction, whose barrier isn't given": {"energy_over_the_lowest_site_eV": 0.357, "place": "a fourfold hollow", "nearest_neighbours_A": "1 Zn at 2.65, 2 Zn at 2.66, 1 Zn at 2.69", "height_over_the_clean_slab's_outermost_atom_A": 1.81, "most_displaced_atom_of_the_slab": "Zn, by 0.24 Å", "adatom's_Bader_charge_e": 0.28, "adatom's_Hirshfeld_moment_muB": 3.82, "cell's_moment_muB": 3.85, "change_in_the_work_function_eV": -0.58, "adatom's_rough_share_of_the_motion_along_the_path": 0.0, "atoms_around_the_adatom_A": "Mo 0.00 0.00 0.00; Zn 0.89 -1.69 -1.83; Zn 1.57 1.01 -1.89; Zn -1.05 1.56 -1.88; Zn -1.70 -1.07 -1.78; Zn 0.01 -0.08 -3.94; Zn 3.39 -1.00 -1.78; Zn 0.74 3.51 -1.77; Zn -3.55 0.90 -1.85"}, "saddle of the exchange": {"energy_over_the_lowest_site_eV": 0.099, "nearest_neighbours_A": "1 Zn at 2.48, 1 Zn at 2.50, 1 Zn at 2.69, 1 Zn at 2.76, 1 Zn at 2.88", "height_over_the_clean_slab's_outermost_atom_A": 1.3, "most_displaced_atom_of_the_slab": "Zn, by 1.22 Å, with its neighbours 1 Zn at 2.63, 1 Zn at 2.66, 1 Zn at 2.68, 1 Zn at 2.75, 1 Mo at 2.76, 1 Zn at 2.81, 1 Zn at 2.91 Å", "adatom's_Bader_charge_e": 0.3, "adatom's_Hirshfeld_moment_muB": 2.96, "cell's_moment_muB": 2.73, "change_in_the_work_function_eV": -0.26, "adatom's_rough_share_of_the_motion_along_the_path": 0.2, "atoms_around_the_adatom_A": "Mo 0.00 0.00 0.00; Zn 2.21 0.58 -0.96; Zn -1.64 -0.93 -1.65; Zn -1.49 1.77 -1.37; Zn 1.70 -1.99 -0.88; Zn 0.80 2.65 -0.76; Zn 0.30 0.56 -3.04; Zn -0.66 -3.19 -1.16; Zn -3.65 0.45 -1.00; Zn 0.09 -1.93 -3.48"}, "end of the exchange": {"energy_over_the_lowest_site_eV": -1.978, "nearest_neighbours_A": "1 Zn at 2.45, 1 Zn at 2.61, 1 Zn at 2.62, 1 Zn at 2.66, 2 Zn at 2.70, 2 Zn at 2.74, 1 Zn at 2.86, 1 Zn at 2.87", "height_over_the_clean_slab's_outermost_atom_A": -0.15, "most_displaced_atom_of_the_slab": "Zn, by 2.32 Å, with its neighbours 1 Mo at 2.45 Å", "place": "in the place of the atom that it pushed out", "adatom's_Bader_charge_e": 0.2, "adatom's_Hirshfeld_moment_muB": 0.0, "change_in_the_work_function_eV": -0.54, "atoms_around_the_adatom_A": "Mo 0.00 0.00 0.00; Zn -0.08 -0.04 2.45; Zn 0.45 -2.57 0.22; Zn 0.46 2.57 0.23; Zn -2.65 -0.02 0.15; Zn -1.18 1.23 -2.09; Zn -1.18 -1.26 -2.08; Zn 1.31 1.25 -2.06; Zn 1.31 -1.25 -2.06; Zn 2.57 1.22 0.37; Zn 2.57 -1.23 0.37; Zn -2.09 2.41 0.07; Zn -2.11 -2.46 0.07; Cu 0.08 -0.01 -3.98"}, "other site 1": {"energy_over_the_lowest_site_eV": 0.071, "nearest_neighbours_A": "2 Zn at 2.66, 1 Zn at 2.67, 1 Zn at 2.68", "height_over_the_clean_slab's_outermost_atom_A": 1.74, "most_displaced_atom_of_the_slab": "Zn, by 1.03 Å, with its neighbours 1 Zn at 2.51, 1 Zn at 2.53, 1 Zn at 2.61, 1 Zn at 2.62, 1 Zn at 2.64, 1 Zn at 2.65, 2 Zn at 2.83 Å", "adatom's_Bader_charge_e": 0.27, "adatom's_Hirshfeld_moment_muB": 3.83, "cell's_moment_muB": 3.89, "change_in_the_work_function_eV": -0.58, "atoms_around_the_adatom_A": "Mo 0.00 0.00 0.00; Zn 1.48 -1.27 -1.81; Zn 1.46 1.30 -1.80; Zn -1.41 -1.28 -1.88; Zn -1.41 1.29 -1.87; Zn 0.11 0.01 -3.87; Zn -3.69 0.00 -1.52"}}, "in_the_other_searches": {"PBEsol": {"lowest site": {"nearest_neighbours_A": "1 Zn at 2.45, 1 Zn at 2.51, 1 Zn at 2.52, 2 Zn at 2.70, 1 Zn at 2.85", "size_of_the_adatom's_moment_muB": 1.69}, "saddle of the easiest hop": {"place": "a fourfold hollow", "nearest_neighbours_A": "2 Zn at 2.56, 1 Zn at 2.57, 1 Zn at 2.59", "size_of_the_adatom's_moment_muB": 2.91}}, "RPBE": {"lowest site": {"nearest_neighbours_A": "1 Zn at 2.53, 2 Zn at 2.60, 2 Zn at 2.78, 1 Zn at 2.83", "size_of_the_adatom's_moment_muB": 2.36}, "saddle of the easiest hop": {"nearest_neighbours_A": "1 Zn at 2.46, 3 Zn at 2.79, 1 Zn at 2.82", "size_of_the_adatom's_moment_muB": 2.78}}}, "clean_surface": {"work_function_eV": {"r²SCAN+rVV10": 4.56, "PBEsol": 4.51, "RPBE": 4.21}, "top_layer's_d_band_centre_from_the_Fermi_level_eV": {"r²SCAN+rVV10": {"Zn": -7.66}}}, "free_atom": {"moment_muB": {"r²SCAN+rVV10": 6.0, "PBEsol": 6.0, "RPBE": 6.0}}, "notes_on_the_results": {"doubts": ["The search in PBEsol ended with a site or path that DFT hadn't converged and that might change a barrier.", "r²SCAN+rVV10 converged on a lower minimum than the one given, which the search's last paths don't include, so it may have missed a lower site.", "PBEsol converged on a lower minimum than the one given, which the search's last paths don't include, so it may have missed a lower site.", "RPBE converged on a lower minimum than the one given, which the search's last paths don't include, so it may have missed a lower site.", "The search met a structure in which the atom has gone beneath the surface, or displaced or reacted with its atoms, and which is 1.98 eV lower in r²SCAN+rVV10, 2.46 eV lower in PBEsol and 2.33 eV lower in RPBE. So any barriers are those of a metastable adatom. In r²SCAN+rVV10 that structure is the exchange's end.", "In r²SCAN+rVV10, PBEsol and RPBE a path between sites that is lower than the hop leads down into a rearranged structure, on the corrected potential. It wasn't counted as a hop, so the atom may well sink or react before it hops, and no rates are given.", "At the lowest site an atom far from the adatom has moved by 1.0 Å, so its energy probably depends on the cell's size.", "At the saddle of the exchange an atom far from the adatom has moved by 1.0 Å, so its energy probably depends on the cell's size.", "At the end of the exchange an atom far from the adatom has moved by 0.4 Å, so its energy probably depends on the cell's size.", "The methods give the adatom unlike spins at its lowest site, with 3.4 μB in r²SCAN+rVV10, 1.7 μB in PBEsol and 2.4 μB in RPBE."]}, "run_times": ["r²SCAN+rVV10 relaxation of a bulk metal in the DFT code (1 atoms): 8 s on 8 vCPUs (AMD EPYC).", "r²SCAN+rVV10 relaxation of a clean slab (96 atoms): 544 s on 16 vCPUs (AMD EPYC).", "search for sites and paths on the learned potential PET-MAD-S v1.6.0 (97 atoms): 305 s on 8 vCPUs (AMD EPYC).", "r²SCAN+rVV10 single points that steer the search in the DFT code, 34 runs (97 atoms): 112 to 905 s each on 16 vCPUs (AMD EPYC, Intel Xeon, Intel Xeon 6975P-C, Intel Xeon Platinum 8488C).", "search for sites and paths on the learned potential PET-OMat-S v1.0.0, corrected to the DFT points so far (97 atoms): 2,622 s on 8 vCPUs (AMD EPYC).", "search for sites and paths on the learned potential PET-OMat-S v1.0.0, corrected to the DFT points so far, 85 runs (97 atoms): 689 to 4,817 s each on 16 vCPUs (AMD EPYC, Intel Xeon).", "r²SCAN+rVV10 points that settle a minimum, and its search for lower states, in the DFT code, 6 runs (97 atoms): 501 to 2,781 s each on 16 vCPUs (AMD EPYC, AMD EPYC 9755, Intel Xeon 6975P-C).", "r²SCAN+rVV10 points that settle a saddle, and its search for lower states, in the DFT code, 17 runs (97 atoms): 464 to 2,559 s each on 16 vCPUs (AMD EPYC, AMD EPYC 9755, Intel Xeon, Intel Xeon 6975P-C).", "r²SCAN+rVV10 single point of a clean slab, with the search for lower states, in the DFT code (96 atoms): 673 s on 16 vCPUs (AMD EPYC).", "r²SCAN+rVV10 states of a free atom in the DFT code (1 atoms): 25 s on 8 vCPUs (AMD EPYC).", "r²SCAN+rVV10 single points for the adatom's vibrations in the DFT code, 2 runs (97 atoms): 1,200 to 1,644 s each on 16 vCPUs (AMD EPYC 9755, Intel Xeon).", "PBEsol relaxation of a bulk metal in the DFT code (1 atoms): 7 s on 8 vCPUs (AMD EPYC).", "PBEsol relaxation of a clean slab, 2 runs (96 atoms): 15 to 263 s each on 16 vCPUs (AMD EPYC).", "PBEsol single point of a clean slab, with the search for lower states, in the DFT code (96 atoms): 383 s on 16 vCPUs (Intel Xeon).", "PBEsol states of a free atom in the DFT code (1 atoms): 10 s on 8 vCPUs (AMD EPYC).", "PBEsol points that settle a minimum, and its search for lower states, in the DFT code, 12 runs (97 atoms): 472 to 2,763 s each on 16 vCPUs (AMD EPYC, AMD EPYC 9755, Intel Xeon, Intel Xeon 6975P-C).", "PBEsol points that settle a saddle, and its search for lower states, in the DFT code, 29 runs (97 atoms): 460 to 3,055 s each on 16 vCPUs (AMD EPYC, AMD EPYC 9755, Intel Xeon, Intel Xeon 6975P-C).", "PBEsol single points that steer the search in the DFT code, 26 runs (97 atoms): 124 to 538 s each on 16 vCPUs (AMD EPYC, AMD EPYC 9755, Intel Xeon, Intel Xeon 6975P-C).", "PBEsol single points that steer the search in the DFT code, 35 runs (97 atoms): 10 to 26 s each on one H100.", "PBEsol points that settle a minimum, and its search for lower states, in the DFT code, 14 runs (97 atoms): 43 to 91 s each on one H100.", "PBEsol points that settle a saddle, and its search for lower states, in the DFT code, 32 runs (97 atoms): 31 to 102 s each on one H100.", "RPBE relaxation of a bulk metal in the DFT code (1 atoms): 6 s on 8 vCPUs (AMD EPYC).", "RPBE relaxation of a clean slab, 2 runs (96 atoms): 26 to 296 s each on 16 vCPUs (AMD EPYC).", "RPBE single point of a clean slab, with the search for lower states, in the DFT code (96 atoms): 585 s on 16 vCPUs (AMD EPYC).", "RPBE states of a free atom in the DFT code (1 atoms): 9 s on 8 vCPUs (AMD EPYC).", "RPBE points that settle a minimum, and its search for lower states, in the DFT code, 8 runs (97 atoms): 384 to 1,415 s each on 16 vCPUs (AMD EPYC, Intel Xeon).", "RPBE points that settle a saddle, and its search for lower states, in the DFT code, 14 runs (97 atoms): 462 to 1,858 s each on 16 vCPUs (AMD EPYC, Intel Xeon).", "RPBE single points that steer the search in the DFT code, 21 runs (97 atoms): 74 to 690 s each on 16 vCPUs (AMD EPYC, AMD EPYC 9755, Intel Xeon, Intel Xeon Platinum 8488C).", "RPBE points that settle a saddle, and its search for lower states, in the DFT code, 18 runs (97 atoms): 37 to 89 s each on one H100.", "RPBE single points that steer the search in the DFT code, 24 runs (97 atoms): 13 to 27 s each on one H100.", "RPBE points that settle a minimum, and its search for lower states, in the DFT code, 10 runs (97 atoms): 37 to 71 s each on one H100.", "r²SCAN+rVV10 single points that steer the search in the DFT code, 3 runs (97 atoms): 18 to 20 s each on one H100.", "r²SCAN+rVV10 points that settle a saddle, and its search for lower states, in the DFT code, 3 runs (97 atoms): 69 to 90 s each on one H100.", "r²SCAN+rVV10 points that settle a minimum, and its search for lower states, in the DFT code, 3 runs (97 atoms): 40 to 59 s each on one H100.", "r²SCAN+rVV10 relaxation of a clean slab (96 atoms): 29 s on one H100.", "r²SCAN+rVV10 single point of a clean slab, with the search for lower states, in the DFT code (96 atoms): 35 s on one H100.", "PBEsol relaxation of a clean slab (96 atoms): 14 s on one H100.", "PBEsol single point of a clean slab, with the search for lower states, in the DFT code (96 atoms): 24 s on one H100.", "RPBE relaxation of a clean slab (96 atoms): 13 s on one H100.", "RPBE single point of a clean slab, with the search for lower states, in the DFT code (96 atoms): 27 s on one H100."]}